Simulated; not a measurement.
{"formula": "Sr2CaAs2", "space_group": "Ibam", "property": "relaxed structure and formation energy", "method": {"name": "r²SCAN+rVV10", "program": "dft", "known_error": "On compounds with a large volume per atom in our tests, it missed measured formation enthalpies by 0.06 eV per atom and volumes by 1.7% on average. Its competing phases and elements may have used one too. Put on one zero, their energies agreed within 0.13 meV per atom in nine of ten, but about one magnetic run in fifty ended in another state."}, "notes": ["A learned potential took the relaxation's first steps, and DFT finished it. No distortion of lower symmetry was looked for, except any that an order of spins or orbitals brings, so the crystal may be unstable against one.", "The hull is built from a list of measured and predicted phases of these elements, in the same method. Most of those were relaxed by a learned potential and then loosely by DFT, which in a few left the potential's cell as it was.", "The formation energy is relative to fcc Sr (ferromagnetic in r²SCAN+rVV10, unlike the real metal; the moments lower that metal by about 8 meV per Sr atom), fcc Ca and grey As.", "The gap in r²SCAN+rVV10 is typically 20 to 30% too narrow, by our tests."], "caution": "Some of these results are doubtful; see the notes after them.", "structure": {"cell": {"a": 7.843, "b": 12.168, "c": 6.66}, "sites": [["Sr", "8j", 0.1412, 0.3538, 0], ["Ca", "4a", 0, 0, 0.25], ["As", "8j", 0.2485, 0.1109, 0]], "relaxed_in": "r²SCAN+rVV10", "before_relaxation": {"source": "a calculated one from the Alexandria database", "space_group": "Ibam", "cell": {"a": 7.946, "b": 12.211, "c": 6.742}, "sites": [["Sr", "8j", 0.1398, 0.3535, 0], ["Ca", "4a", 0, 0, 0.25], ["As", "8j", 0.249, 0.1103, 0]]}}, "values": {"formation_energy_eV_per_atom": -1.322, "energy_above_hull_meV_per_atom": 56, "cohesive_energy_eV_per_atom": 3.77, "band_gap_eV": 1.49, "gap_is_direct": false, "least_direct_gap_eV": 1.59, "density_g_per_cm3": 3.82, "volume_Å3_per_atom": 31.78, "magnetic_order": "none", "dimensions_of_bonding": 3, "is_polar": false, "nearest_neighbours_Å": {"Ca–As": 2.9, "Sr–As": 3.07}, "neighbours": {"Sr": "5 As at 3.07 to 3.47 Å [SrAs₅ square pyramid]", "Ca": "4 As at 2.90 Å [CaAs₄ tetrahedron, angles 95 to 124°]", "As": "2 Ca at 2.90 Å and 5 Sr at 3.07 to 3.47 Å"}, "shortest_distances_of_other_pairs_Å": {"Ca–Ca": 3.33, "Sr–Ca": 3.72, "Sr–Sr": 4.0}, "lowest_mixture_of_other_formulas": [{"formula": "Sr3As2", "space_group": "Pnma", "share_of_atoms": 0.5, "formation_energy_eV_per_atom": -1.357, "structure_is_by_analogy": true}, {"formula": "SrCa2As2", "space_group": "P-3m1", "share_of_atoms": 0.5, "formation_energy_eV_per_atom": -1.4, "structure_is_by_analogy": true}], "energy_above_that_mixture_meV_per_atom": 56}, "notes_on_the_results": {"notes": ["Through its 5 As, Sr shares edges with 7 Sr and 2 Ca, and corners with 6 Sr (Sr–As–Sr 98 to 180°) and 6 Ca. Through its 4 As, Ca shares edges with 4 Sr and 2 Ca, and corners with 12 Sr.", "Learned potentials relaxed some other structures of this formula and put them higher, and DFT didn't calculate them, so one may still be lower. The nearest is in space group P-3m1, and is estimated to lie about 25 meV per atom higher.", "The relaxed crystal is itself among the listed phases, one from Alexandria.", "No moments survive from a start with parallel spins.", "The band gap is indirect, from the zone-boundary point k = (0, 1, 0) to Γ. The least direct gap lies at the zone-boundary point k = (0, 1, 0). Here k is in the reciprocal axes of the conventional cell."]}, "run_times": {"relaxation_and_ground_state": ["The learned potential PET-MAD, first guess at the structure, which DFT may not use (10 atoms): 13 s on 4 vCPUs (AMD EPYC).", "r²SCAN+rVV10 single point, 2 runs (10 atoms): 15 s (32 k-points, spin-polarised) and 16 s (135 k-points) on 4 vCPUs (AMD EPYC).", "r²SCAN+rVV10 relaxation (10 atoms, 32 k-points, 5 steps): 15 s on 4 vCPUs (AMD EPYC).", "r²SCAN+rVV10 single point with band energies (10 atoms, 32 k-points, bands at 58 k-points): 11 s on 16 vCPUs (AMD EPYC).", "r²SCAN+rVV10 single point with band energies (10 atoms, 32 k-points, bands at 14 k-points): 11 s on 4 vCPUs (AMD EPYC).", "Together these used 7.6 vCPU-minutes."]}}